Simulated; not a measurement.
{"formula": "Sc2Ge", "space_group": "P4/nmm", "property": "optical response and colour of a metal", "method": {"name": "r²SCAN", "program": "dft", "known_error": "In our tests on 21 metals, its reflectance near 633 nm missed the measured one by 4 percentage points in the median, but by 19 to 28 in copper, TiN and AuAl₂, and in an earlier test by 38 in VN."}, "notes": ["The spectrum is that of independent particles, without local fields or spin–orbit coupling. The free electrons' damping isn't calculated, but taken as 0.1 eV. The transitions between bands are smeared by 0.1 eV, and their lifetimes, which would smooth peaks and dips, are left out.", "A reflectance is a flat surface's at normal incidence, and the colour is that of its mirror reflection in daylight. They and ε are means over polarisations. The film is free-standing and has that mean ε, and the sunlight is AM1.5G. The sphere is far smaller than the wavelength, and a value for a range is a mean over photon energy.", "These are the figures of the magnetic order that is given, and can change much with that order. The plasma energy and colour can be far off if the moments are false.", "The lowest plasmon is taken as the first energy at which ε₁ rises through zero with an ε₂ under 2, or under 5 if that zero is sharp. The strongest peak of energy loss can lie far higher. Over 8 eV ε₁ often grazes zero, so the plasmon can be many eV wide, and another zero could have counted. Its energy hasn't been tested against measurement."], "caution": "The crystal's structure or ground state is in some doubt; see the notes after the results.", "values": {"unscreened_plasma_energy_of_free_electrons_eV": 2.17, "least_unscreened_plasma_energy_over_polarisations_eV": 1.99, "polarisation_of_plasmon_and_onset": "across c", "lowest_plasmon_eV": 15.22, "interband_onset_eV": null, "reflectance_percent": {"450 nm": 51, "550 nm": 52, "633 nm": 51, "650 nm": 50}, "permittivity_at_633_nm": {"ε1": 11, "ε2": 22}, "interband_ε2": {"0.5 eV": 20, "0.75 eV": 21, "1 eV": 14, "1.25 eV": 16, "1.5 eV": 17, "2 eV": 23, "3 eV": 10, "5 eV": 10}, "colour_CIELAB": {"L*": 77, "a*": -1, "b*": 2, "C*": 2}, "sunlight_absorbed_by_an_opaque_piece_percent": 52, "daylight_through_a_10_nm_film_percent": 22, "width_of_hyperbolic_range_eV": 0.0, "absorption_of_a_small_sphere_in_water_um2_per_um3": {"400 to 700 nm": 15, "700 to 1350 nm": 4.4}, "mean_interband_ε2_from_800_to_2500_nm": 17}, "structure": {"origin_choice": 2, "cell": {"a": 4.074, "c": 7.458}, "sites": [["Sc", "2a", 0.75, 0.25, 0], ["Sc", "2c", 0.25, 0.25, 0.352], ["Ge", "2c", 0.25, 0.25, 0.7267]], "relaxed_in": "r²SCAN", "starting_structure": "a calculated one from the Alexandria database"}, "ground_state": {"method": "r²SCAN", "program": "dft", "energy_above_hull_meV_per_atom": 57, "magnetic_order": "ferromagnetic", "kind_of_order_is_decided_in_this_method": false}, "notes_on_the_results": {"notes": ["The free electrons' plasma energy is 2.17 eV (2.3 across c and 2.0 along c). The plasmon is given for light polarised across c, where the crystal conducts best. That polarisation's ε₁ first rises through zero at 0.50 eV, but with an ε₂ of 31 that is too damped to count as a plasmon. The lowest zero that is sharp, or has little loss, is the plasmon at 15.22 eV.", "Up to 8 eV, the mean ε₂ of the transitions between bands has local peaks of 23 at 2.0 eV and 11 at 6.2 eV. For light polarised across c, the ε₂ of the transitions between bands is already over 1 at 0.3 eV, the lowest energy that is looked at, so no onset is given. A clear window, in which it stays under 1 just above the plasmon, is looked for only where the plasmon lies under 5 eV.", "At 633 nm, depending on the polarisation, it reflects 49% across c and 54% along c, a contrast of 6 points by the unrounded values.", "Between 0.5 and 5 eV, a small sphere of it in water absorbs with its most prominent peak at 3.61 eV, where its cross-section for each volume is 47 μm² per μm³ and ε is −1.6 + 5.1i for the polarisation that absorbs most. The sphere's plasmon needs ε₁ near −3.5 and a small ε₂.", "From 4.99 eV to 6.18 eV, ε₁ is negative for one polarisation and positive for another, and that is the widest of several such stretches. But to count as hyperbolic it has to be larger in size than ε₂ in both, and no such range is 0.05 eV wide. Within that stretch it comes nearest at 5.80 eV, where ε is −2.6 + 8.2i across c and 3.9 + 8.6i along c.", "The remaining notes are on the crystal's structure and ground state.", "The magnetic order is undecided, since the lowest states are too close to rank with confidence. DFT often gives a metal weak moments that the real one lacks, so this one's may not be real."]}, "run_times": {"this_property": ["r²SCAN single point with independent-particle optics (6 atoms, 720 k-points, 56 empty bands, spin-polarised): 23 min on 4 vCPUs (AMD EPYC)."]}}